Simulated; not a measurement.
{"series": "Loss of OEt from Sn(OEt)Z3 as a radical, in the gas", "what_changes": "the ligand Z, which stays", "about": "These values are gathered from the members' own records, and the series may have further members that aren't given here. A pair of members is compared in the methods that have both. The methods disagree on it if two put it in opposite orders, each by more than any stated margin, and it's otherwise too close to tell if one is within that margin. Signs are counted likewise. A percentage is null where the mean size is within the margin. Agreement between methods doesn't show that they're right.", "quantities": [{"quantity": "the reaction's enthalpy at 298 K, in kJ/mol", "methods_and_checks": ["Single points, in Gaussian bases, on PBE0-D3(BJ) structures, with shared vibrational and spin–orbit terms. CCSD(T) is in a triple-zeta basis, with MP2's correction to quadruple zeta. A member may never have been made. The check that follows covers only the members that are marked as within it. On 36 measured main-group bond enthalpies (nearly all to H, halogens or alkyls, and none of them to Ga or In), ωB97M-V is off by a mean of 10 kJ/mol (3.1%), and passes the marks that were set beforehand."], "members": [{"member": "SnH3(OEt) (Z = H)", "ωB97M-V": 315.5, "PBE0-D3(BJ)": 301.0, "r²SCAN-D4": 296.6, "ωB97M(2)": 327.3, "CCSD(T)": 329.0}, {"member": "SnMe3(OEt) (Z = Me)", "ωB97M-V": 338.3, "PBE0-D3(BJ)": 321.8, "r²SCAN-D4": 317.1, "ωB97M(2)": 349.4, "CCSD(T)": 352.5}, {"member": "SnCl3(OEt) (Z = Cl)", "ωB97M-V": 298.0, "PBE0-D3(BJ)": 279.5, "r²SCAN-D4": 275.4, "ωB97M(2)": 313.0, "CCSD(T)": 315.0}, {"member": "Sn(OEt)4 (Z = OEt, ethoxo)", "ωB97M-V": 312.7, "PBE0-D3(BJ)": 290.6, "r²SCAN-D4": 281.8, "ωB97M(2)": 323.0, "CCSD(T)": 329.7}], "agreement": {"margin": 4.0, "all methods": {"on_each_member's_sign": {"agree": 4, "disagree": 0}, "on_each_pair's_order": {"agree": 5, "disagree": 0, "too_close_to_tell": 1}}, "PBE0-D3(BJ) against ωB97M-V": {"on_each_member's_sign": {"agree": 4, "disagree": 0}, "on_each_pair's_order": {"agree": 5, "disagree": 0, "too_close_to_tell": 1}, "mean_difference": -17.9, "mean_absolute_difference_as_percent_of_the_mean_size": 5.7, "mean_absolute_difference_in_changes_between_members_as_percent_of_their_mean_size": 20.0}, "r²SCAN-D4 against ωB97M-V": {"on_each_member's_sign": {"agree": 4, "disagree": 0}, "on_each_pair's_order": {"agree": 5, "disagree": 0, "too_close_to_tell": 1}, "mean_difference": -23.4, "mean_absolute_difference_as_percent_of_the_mean_size": 7.4, "mean_absolute_difference_in_changes_between_members_as_percent_of_their_mean_size": 30.2}, "ωB97M(2) against ωB97M-V": {"on_each_member's_sign": {"agree": 4, "disagree": 0}, "on_each_pair's_order": {"agree": 5, "disagree": 0, "too_close_to_tell": 1}, "mean_difference": 12.0, "mean_absolute_difference_as_percent_of_the_mean_size": 3.8, "mean_absolute_difference_in_changes_between_members_as_percent_of_their_mean_size": 12.0}, "CCSD(T) against ωB97M-V": {"on_each_member's_sign": {"agree": 4, "disagree": 0}, "on_each_pair's_order": {"agree": 5, "disagree": 0, "too_close_to_tell": 1}, "mean_difference": 15.4, "mean_absolute_difference_as_percent_of_the_mean_size": 4.9, "mean_absolute_difference_in_changes_between_members_as_percent_of_their_mean_size": 10.8}}}, {"quantity": "the length of the bond that breaks, in Å", "methods_and_checks": ["Relaxed in PBE0-D3(BJ), in the DFT code. On 33 measured gas-phase bond lengths, PBE0-D3(BJ) is off by a mean of 0.009 Å (0.5%), and passes the marks that were set beforehand."], "members": [{"member": "SnH3(OEt) (Z = H)", "PBE0-D3(BJ)": 1.969}, {"member": "SnMe3(OEt) (Z = Me)", "PBE0-D3(BJ)": 1.985}, {"member": "SnCl3(OEt) (Z = Cl)", "PBE0-D3(BJ)": 1.933}, {"member": "Sn(OEt)4 (Z = OEt, ethoxo)", "PBE0-D3(BJ)": 1.949}]}]}